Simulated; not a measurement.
{"formula": "KAg2PS4", "space_group": "I-42m", "property": "relaxed structure and ground state", "method": {"name": "vdW-DF2", "program": "VASP 6.6.1", "in_general": "The crystal is relaxed with density functional theory in VASP, a plane-wave PAW code, using vdW-DF2, a nonlocal van der Waals functional, with spin. DFT starts from a learned potential's guess (PET-MAD or PET-OMat) where that lies near the starting structure, and from the starting structure too where the guess goes far. A few collinear magnetic orders are tried wherever a moment survives, and the relaxation keeps the starting symmetry unless such an order lowers it. All this is at 0 K, for perfectly ordered crystals, without zero-point energy, spin–orbit coupling or a Hubbard U. VASP gives the energies, forces and stresses, and our own optimiser moves the atoms and the cell, with the stress corrected for the finite cutoff."}, "structure": {"cell": {"a": 6.877, "c": 8.472}, "sites": [["K", "2a", 0, 0, 0], ["Ag", "4d", 0, 0.5, 0.25], ["P", "2b", 0, 0, 0.5], ["S", "8i", 0.1796, 0.1796, 0.3613]], "relaxed_in": "vdW-DF2", "starting_structure": "a measured one from the Crystallography Open Database", "before_relaxation": {"space_group": "I-42m", "cell": {"a": 6.647, "c": 8.169}, "sites": [["K", "2a", 0, 0, 0], ["Ag", "4d", 0, 0.5, 0.25], ["P", "2b", 0, 0, 0.5], ["S", "8i", 0.1813, 0.1813, 0.3602]]}}, "values": {"volume_Å3_per_atom": 25.04, "density_g_per_cm3": 3.43, "formation_energy_eV_per_atom": -0.564, "band_gap_eV": 0.77, "least_direct_gap_eV": 1.7, "magnetic_order": "none"}, "measured": ["Measured at an unlisted temperature: a = 6.647 Å and c = 8.169 Å (Wu and Bensch, Journal of Solid State Chemistry, 2008; COD 1509658). The relaxed volume is 11.0% larger. In the measured cell, the relaxed fractional coordinates put every atom within 0.02 Å of its measured place."], "notes_on_the_results": {"notes": ["Relaxed KAg₂PS₄: space group I-42m, 8 atoms in the primitive cell, 25.04 Å³ per atom, 3.43 g/cm³", "Neighbours: K has 8 S (4 at 3.33 and 4 at 3.52 Å) [KS₈ triangular dodecahedron]. Ag has 4 S at 2.70 Å [AgS₄, with angles of 97 and 139°]. P has 4 S at 2.10 Å. S has 1 P at 2.10 Å, 2 Ag at 2.70 Å and 2 K at 3.33 and 3.52 Å.", "Formation energy: −0.564 eV per atom, from bcc K (space group Im-3m), fcc Ag (space group Fm-3m), black P (space group Cmce; measured enthalpies start from red P or else from white P, which lies higher) and orthorhombic S₈ (space group Fddd).", "Magnetism: no moments survive from a start with parallel spins.", "Band gap (vdW-DF2): 0.77 eV, indirect, from the zone-boundary point k = (0, 0, 1) to Γ. The least direct gap is 1.70 eV, at Γ. Here k is in the reciprocal axes of the conventional cell."]}, "run_times": {"this_calculation": ["VASP, vdW-DF2 single point, 2 runs (8 atoms): 25 s (3×3×3 k-mesh, spin-polarised, light settings) and 70 s (5×5×5 k-mesh) on 16 vCPUs (Intel Xeon).", "The learned potential PET-OMat, finite-difference Hessian to precondition DFT's relaxation (8 atoms): 10 s on 4 vCPUs (AMD EPYC).", "VASP, vdW-DF2 relaxation (8 atoms, 3×3×3 k-mesh, 3 steps): 85 s on 16 vCPUs (AMD EPYC).", "VASP, vdW-DF2 single point with band energies (8 atoms, 5×5×5 k-mesh, bands at 73 k-points): 74 s on 16 vCPUs (Intel Xeon).", "Together these used 68 vCPU-minutes."]}}